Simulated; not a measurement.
{"formula": "ZnSnSi4O10", "space_group": "P4/ncc", "property": "lattice thermal conductivity", "of": {"temperature_K": 300}, "method": {"name": "harmonic phonons by finite displacements in r²SCAN", "program": "Our DFT code for the forces and phonopy 4.13 for the interpolation, with our own scripts for the force constants and sums", "known_error": "In our tests of r²SCAN, 11 of 136 crystals with a measured structure had an imaginary mode, and in 7 crystals whose lowest mode was at 20i to 73i cm⁻¹, VASP's lay within 9 cm⁻¹ of it."}, "notes": ["The values leave out spin–orbit coupling.", "The remaining notes are on the crystal's structure and ground state.", "The gap in r²SCAN is typically 20 to 30% too narrow, by our tests."], "caution": "Some of these results are doubtful; see the notes after them.", "structure": {"origin_choice": 2, "cell": {"a": 7.459, "c": 14.778}, "sites": [["Zn", "4b", 0.75, 0.25, 0], ["Sn", "4c", 0.25, 0.25, 0.1181], ["Si", "16g", 0.0133, 0.6109, 0.1468], ["O", "8f", 0.5762, 0.4238, 0.25], ["O", "16g", 0.0121, 0.1768, 0.8681], ["O", "16g", 0.0406, 0.6605, 0.425]], "relaxed_in": "r²SCAN", "starting_structure": "a calculated one from the Materials Project"}, "values": {"conductivity_W_per_m_K": null}, "ground_state": {"method": "r²SCAN", "program": "our DFT code", "energy_above_hull_meV_per_atom": 98, "magnetic_order": "none"}, "notes_on_the_results": {"notes": ["No conductivity was calculated, since the Boltzmann equation needs every phonon to be real.", "There are imaginary modes at 6 of the 6 wavevectors that were calculated. The lowest calculated mode is 63i cm⁻¹ at Z. It has 97% of its kinetic energy on O. O moves furthest. So the crystal would distort at 0 K, unless zero-point motion prevents it. Heat can make such a structure stable, which harmonic phonons can't show."]}, "run_times": {"this_property": ["Our DFT code, r²SCAN single point, 113 runs: from 18 s (64 atoms, 32 k-points) to 3.0 min (128 atoms, 16 k-points) on 16 vCPUs, summing to 2.4 h.", "Our DFT code, r²SCAN DFPT permittivity and Born charges with their ground state (64 atoms, 18 k-points, further k-points of its own for the field's response): 31 s on 16 vCPUs (Intel Xeon).", "phonopy, phonon spectrum and thermal properties from given force constants (64 atoms): 35 s on 4 vCPUs (Intel Xeon).", "phonopy, phonon density of states from given force constants (64 atoms): 5 s on 4 vCPUs (Intel Xeon).", "Together these used 38 vCPU-hours."]}}